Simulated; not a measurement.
{"formula": "TiPtZn", "space_group": "P6_3/mmc", "property": "Bader charges", "method": {"name": "r²SCAN, with Bader's analysis of the density", "program": "our DFT code", "known_error": "In our tests on over 100 crystals, our DFT code's and VASP's mean charges of an element differed by 0.01 e in the median, and by about 0.3 e at most, in perchlorates, where our DFT code's match a calculation with all the electrons."}, "notes": ["A Bader charge is not an oxidation state: in a salt it's usually smaller, and in an alloy it also counts how the atoms share the space.", "Our own script averages the atoms' charges, and gives any maximum of the density on a bond between two like atoms of a non-metal or metalloid to those atoms.", "Electrons between the atoms, as in an electride, count as an atom's unless the density has a maximum there.", "The values leave out spin–orbit coupling."], "caution": "The crystal's structure or ground state is in some doubt; see the notes after the results.", "values": {"mean_charges_e": {"Ti": 1.35, "Pt": -1.52, "Zn": 0.17}, "mean_basin_volumes_Å3": {"Ti": 10.3, "Pt": 22.1, "Zn": 12.0}}, "structure": {"cell": {"a": 4.394, "c": 5.316}, "sites": [["Ti", "2a", 0, 0, 0], ["Pt", "2c", "1/3", "2/3", 0.25], ["Zn", "2d", "1/3", "2/3", 0.75]], "relaxed_in": "r²SCAN", "starting_structure": "a calculated one, made by putting other elements into a structure from the Materials Project or the Crystallography Open Database and relaxing it with the learned potential PET-OMat"}, "ground_state": {"method": "r²SCAN", "program": "our DFT code", "energy_above_hull_meV_per_atom": 36, "magnetic_order": "antiferromagnetic"}, "notes_on_the_results": {"notes": ["The remaining notes are on the crystal's structure and ground state.", "The crystal lies 36 meV per atom above another structure of this formula, one built by analogy with a form of TiNiZn, in space group Cmcm.", "Only some starts reach its moments, and DFT often gives such a metal moments that the real one lacks, so this one's may not be real.", "In its magnetic order, a distortion shifts atoms by up to 0.02 Å, which is averaged out in the structure that is given."]}, "run_times": {"this_property": ["Our DFT code, r²SCAN single point with Bader charges (12 atoms, 864 k-points, spin-polarised): 1.7 min on 16 vCPUs (AMD EPYC)."]}}